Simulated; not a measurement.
{"step": "CH2CHCH* + O* → CHCHCH* + OH*", "face": "Rh(100)", "about": "Part of a network of reactions for the thermal atomic layer deposition of Rh on itself. The slab was cut from the crystal at rev-vdW-DF2's lattice (a = 3.811 Å), and is 7.6 Å thick, with its lowest 60% of atoms held. In rev-vdW-DF2 its surface energy is 14% above that of the lowest face that was tried, (111). In rev-vdW-DF2's tests of this slab with Cl, CO and an adatom, a finer k-mesh than the energies' moved an energy of adsorption by up to 0.01 eV (0.6%), a wider cell (where the site was the same) by 0.007 eV (0.4%), and more held layers by 0.02 eV (1.1%), where the percentages are of those energies' mean size.", "method": "Plane-wave PAW DFT in our DFT code. rev-vdW-DF2 made the structures and vibrations, from starts that learned potentials proposed, and r²SCAN+rVV10, optB88-vdW and RPBE are single points on those structures. optB88-vdW is close kin to rev-vdW-DF2, so their agreement shows little, and RPBE has no dispersion, so it binds large fragments too weakly. A star marks what is adsorbed. Each fragment is alone in its cell on a clean face, where a film that grows is crowded and rough. Energies are electronic, with no zero-point energy unless they say so. The slab is Rh80, with its lowest 48 atoms held, in a cell of 1.16 nm² by 25 Å, with a dipole correction. Its k-mesh is 2×2 shifted for structures and 3×3 for energies, which are extrapolated from a Gaussian smearing of 0.2 eV. Each energy had a search for lower electronic states. rev-vdW-DF2's also tested for a magnet, and the other methods have spin only where it found one. Wavenumbers are with the slab held still, so by the reduced mass the stretch of a bond to one of its atoms is too low, by up to about half where that atom is much the lighter. Reactants and products are each at their lowest found, and apart, from runs that aren't among those timed here. Atoms count as bonded within 1.22 times the sum of their covalent radii plus 0.1 Å, and hollows of different stacking aren't told apart.", "search": "The learned potential PET-MAD began 18 scans and 40 guesses with the bonds half made, and refined the lowest, which it also tried at 24 other places. Another learned potential climbed from 32 copies of the lowest tops. DFT tried 4 of the lowest paths, and a lower one may exist. Moves between sites and conformers are taken to be faster than the step. One calculator jumped between all these structures, which is the likely cause of any warning on its trajectory's energy.", "known_errors": ["Against 15 barriers of small molecules on Ru, Rh, Ir and NiAl, derived from measurements (three are those of functionals that match molecular beams, one of them RPBE), the mean absolute error was 0.41 eV (46% of the mean size) in rev-vdW-DF2, 0.50 (55%) in r²SCAN+rVV10, 0.35 (39%) in optB88-vdW and 0.16 (18%) in RPBE. On average rev-vdW-DF2 put the 7 from the gas 0.56 eV (77%) too low, the 5 splittings on the surface 0.29 eV (31%) too low and the 3 recombinations 0.28 eV (22%) too high. In rev-vdW-DF2, 29 differences between them of over 0.2 eV (0.87 on average) were 58% off, and 86% had the right sign. So rev-vdW-DF2 missed our pass mark (0.2 eV and 25%, with differences under 50% off and 85% right in sign). RPBE met it. Trends between faces are barely tested. No measured case had a halogen, a precursor or a large ligand, or was on Mo or a silicide.", "A random 162 steps were searched again on PET-MAD alone, about three times as hard and from another seed. In rev-vdW-DF2 its top was over 0.1 eV lower (about 14% of a typical barrier) in 24, and that much higher in 11. Only 10 of the lower ones were converged saddles that lead to the products, and those were at most 0.5 eV lower.", "As a test of the program alone, VASP made r²SCAN+rVV10 single points on the same structures for 1099 steps of smaller fragments without spin. Its barriers differed from our DFT code's by a mean 0.004 eV (0.6% of their mean size), and by at most 0.03."], "outcome": "The top is a saddle that was converged on DFT's forces, with a negative curvature along its mode. DFT relaxations from its two sides gave the structures before and after it. Those could stop at 0.05 eV/Å, so either may be a shelf and no true minimum.", "top_above_the_reactants_eV": {"rev-vdW-DF2": 1.3, "r²SCAN+rVV10": 1.36, "optB88-vdW": 1.33, "RPBE": 1.33, "range": "0.06 eV, 5% of their mean size (0.06 eV without RPBE)"}, "reaction_energy_eV": {"rev-vdW-DF2": -0.27, "r²SCAN+rVV10": -0.26, "optB88-vdW": -0.29, "RPBE": -0.36, "range": "0.10 eV, 34% of their mean size (0.03 eV without RPBE)", "signs": "agree"}, "rates": {"about": "By transition-state theory, at kT/h over the highest in free energy of the top and the two sides, with no tunnelling, diffusion or count of equivalent paths. Where two fragments meet, a constant is per site, and is to be multiplied by both coverages. The adsorbate's atoms vibrate harmonically on a rigid slab, with imaginary modes and those under 50 cm⁻¹ raised to that, which understates the entropy of what is loosely bound.", "°C": [200, 300, 400], "forward": {"rev-vdW-DF2_zero_point_change_to_the_top_eV": -0.11, "rev-vdW-DF2_prefactor_over_the_top_at_300_°C_per_s": "5.0e+12", "log10_rate_constant_per_s": {"rev-vdW-DF2": [0.1, 2.3, 3.9], "r²SCAN+rVV10": [-0.7, 1.7, 3.4], "optB88-vdW": [-0.3, 2.0, 3.6], "RPBE": [-0.3, 2.0, 3.6], "range": [0.8, 0.6, 0.5], "range_without_RPBE": [0.8, 0.6, 0.5]}}, "backward": {"rev-vdW-DF2_zero_point_change_to_the_top_eV": -0.15, "rev-vdW-DF2_prefactor_over_the_top_at_300_°C_per_s": "6.0e+12", "log10_rate_constant_per_s": {"rev-vdW-DF2": [-2.3, 0.4, 2.3], "r²SCAN+rVV10": [-2.9, -0.1, 1.8], "optB88-vdW": [-2.9, -0.1, 1.8], "RPBE": [-3.7, -0.8, 1.3], "range": [1.4, 1.2, 1.0], "range_without_RPBE": [0.6, 0.5, 0.5]}}}, "in_rev-vdW-DF2": {"apart": {"CH2CHCH*": "C to 2 Rh (×2); C to 1 Rh; H to 1 Rh", "O*": "O to 4 Rh", "CHCHCH*": "C to 2 Rh (×2)", "OH*": "O to 2 Rh"}, "along_the_path": {"before": {"eV_against_the_top_on_the_structures_mesh": -1.13, "parting_C5–H7_Å": 1.11, "forming_H7–O8_Å": 2.86, "bonded": "C to 2 Rh; C to 1 Rh (×2); O to 4 Rh"}, "top": {"eV_against_the_top_on_the_structures_mesh": 0.0, "parting_C5–H7_Å": 1.45, "forming_H7–O8_Å": 1.35, "bonded": "C to 2 Rh (×2); C to 1 Rh; H to 1 Rh; O to 3 Rh"}, "after": {"eV_against_the_top_on_the_structures_mesh": -1.33, "parting_C5–H7_Å": 3.33, "forming_H7–O8_Å": 0.98, "bonded": "C to 2 Rh (×2); O to 4 Rh"}}, "at_the_top": {"bonds_to_the_slab_Å": {"C1–Rh(s)": [2.03, 2.03], "C3–Rh(s)": [2.51], "C5–Rh(s)": [2.13, 2.15], "H7–Rh(s)": [1.86], "O8–Rh(s)": [2.15, 2.16, 2.33]}, "own_bonds_Å": {"C1–H2": 1.1, "C1–C3": 1.43, "C3–H4": 1.1, "C3–C5": 1.44, "C5–H6": 1.1}, "bader_charge_e": -0.95, "bader_charges_e": {"C1": -0.21, "H2": 0.06, "C3": -0.07, "H4": 0.06, "C5": -0.33, "H6": 0.06, "H7": 0.34, "O8": -0.86}, "work_function_eV": {"clean": 5.37, "with_it": 4.92}, "d_band_centre_of_the_bonded_atoms_when_clean_eV": -1.69, "largest_move_of_a_slab_atom_Å": 0.18, "wavenumbers_cm-1": "1575i 136 174 206 239 325 364 376 473 522 624 726 768 873 951 1007 1062 1158 1185 1320 1365 2985 3001 3021", "structure_Å": "C1 0.00 0.00 1.60; H2 0.86 -0.07 2.28; C3 -1.27 -0.48 2.07; H4 -1.27 -1.18 2.91; C5 -2.53 0.11 1.70; H6 -3.36 -0.04 2.40; H7 -2.11 1.50 1.75; O8 -1.46 2.58 1.25; Rh(s) -0.01 -1.33 0.07; Rh(s) 0.00 1.44 0.17; Rh(s) -2.75 -1.31 0.11; Rh(s) -2.82 1.42 0.04; Rh(s) -2.73 4.10 0.03"}}, "run_times": ["a search for a fragment's poses with the learned potential PET-MAD (87 atoms): 477 s on 16 vCPUs (Intel Xeon).", "a search for a step's saddles with the learned potential PET-MAD (88 atoms): 1,706 s on 16 vCPUs (AMD EPYC).", "rev-vdW-DF2 search for a saddle and its ends in our DFT code, with the learned potential PET-MAD choosing the steps, 2 runs (88 atoms): 2,945 to 6,184 s each on 16 vCPUs (AMD EPYC, Intel Xeon).", "rev-vdW-DF2 relaxation of a slab in our DFT code (80 atoms): 67 s on 16 vCPUs (Intel Xeon).", "rev-vdW-DF2 single point on a slab in our DFT code, with a search for lower electronic states, 3 runs (80 to 88 atoms): 36 to 509 s each on 16 vCPUs (AMD EPYC, Intel Xeon).", "r²SCAN+rVV10 single point on a slab in our DFT code, with a search for lower electronic states, 2 runs (80 to 88 atoms): 157 to 303 s each on 16 vCPUs (AMD EPYC).", "optB88-vdW single point on a slab in our DFT code, with a search for lower electronic states, 2 runs (80 to 88 atoms): 129 to 211 s each on 16 vCPUs (Intel Xeon).", "RPBE single point on a slab in our DFT code, with a search for lower electronic states, 2 runs (80 to 88 atoms): 69 to 153 s each on 16 vCPUs (AMD EPYC, Intel Xeon).", "searches for saddles and their ends with a learned potential, and not DFT (88 atoms): 14 s on one shared H100.", "rev-vdW-DF2 force constants of an adsorbate by finite differences in our DFT code, 2 runs (88 atoms): 547 to 1,159 s each on 16 vCPUs (AMD EPYC, Intel Xeon)."]}